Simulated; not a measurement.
{"formula": "SrLaZn2", "space_group": "P4/mmm", "property": "relaxed structure and formation energy", "method": {"name": "r²SCAN", "program": "dft", "known_error": "On alloys and other crystals with few anions or none in our tests, it missed measured formation enthalpies by 0.05 eV per atom and volumes by 1.5% on average. Its competing phases and elements may have used any of our builds. Put on one zero, their energies agreed within 0.13 meV per atom in nine of ten, but about one magnetic run in fifty ended in another state."}, "notes": ["A learned potential took the relaxation's first steps, and DFT finished it. No distortion of lower symmetry was looked for, except any that an order of spins or orbitals brings, so the crystal may be unstable against one.", "The hull is built from a list of measured and predicted phases of these elements, in the same method. Most of those were relaxed by a learned potential and then loosely by DFT, which in a few left the potential's cell as it was.", "The states at the Fermi level are averaged over about 0.1 eV.", "The formation energy is relative to fcc Sr (ferromagnetic in r²SCAN, unlike the real metal; the moments lower that metal by about 8 meV per Sr atom), double hcp La and hcp Zn."], "caution": "Some of these results are doubtful; see the notes after them.", "values": {"formation_energy_eV_per_atom": -0.255, "energy_above_hull_meV_per_atom": 45, "cohesive_energy_eV_per_atom": 2.42, "band_gap_eV": 0.0, "states_at_fermi_level_per_eV_per_atom": 0.66, "unenhanced_sommerfeld_coefficient_mJ_per_K2_per_mol_of_atoms": 1.54, "density_g_per_cm3": 5.32, "volume_Å3_per_atom": 27.89, "magnetic_order": "ferromagnetic", "kind_of_order_is_decided_in_this_method": false, "net_moment_μB_per_formula_unit": 0.28, "dimensions_of_bonding": 3, "is_polar": false, "nearest_neighbours_Å": {"La–Zn": 3.21, "Sr–Zn": 3.42}, "neighbours": {"Sr": "8 Zn at 3.42 Å, 2 La at 3.79 Å and 4 Sr at 3.84 Å", "La": "8 Zn at 3.21 Å, 2 Sr at 3.79 Å and 4 La at 3.84 Å", "Zn": "4 La at 3.21 Å, 4 Sr at 3.42 Å and 1 Zn at 3.43 Å"}, "lowest_mixture_of_other_formulas": [{"formula": "LaZn2", "space_group": "Imma", "share_of_atoms": 0.75, "formation_energy_eV_per_atom": -0.4, "structure_is_from": "the Materials Project"}, {"formula": "Sr", "share_of_atoms": 0.25}], "energy_above_that_mixture_meV_per_atom": 45}, "structure": {"cell": {"a": 3.836, "c": 7.584}, "sites": [["Sr", "1a", 0, 0, 0], ["La", "1b", 0, 0, 0.5], ["Zn", "2h", 0.5, 0.5, 0.2738]], "relaxed_in": "r²SCAN", "before_relaxation": {"source": "a calculated one from the Alexandria database", "space_group": "P4/mmm", "cell": {"a": 3.845, "c": 7.632}, "sites": [["Sr", "1a", 0, 0, 0], ["La", "1b", 0, 0, 0.5], ["Zn", "2h", 0.5, 0.5, 0.2719]]}}, "notes_on_the_results": {"notes": ["Another structure of this formula, one built by analogy with a form of CaLaZn₂, in space group Fm-3m, lies 11 meV per atom above the crystal.", "The magnetic order is undecided, since a rougher run with opposed spins, which are slight within the atomic spheres, ended near or below parallel spins and wasn't followed up. DFT often gives a metal weak moments that the real one lacks, so this one's may not be real."]}, "run_times": {"relaxation_and_ground_state": ["The learned potential PET-MAD, first guess at the structure, which DFT may not use (4 atoms): 12 s on 4 vCPUs (Intel Xeon).", "r²SCAN single point, 11 runs: from 5 s (4 atoms, 72 k-points, spin-polarised) to 16 s (8 atoms, 192 k-points, spin-polarised, light settings) on 4 vCPUs (AMD EPYC), summing to 1.9 min.", "r²SCAN relaxation (4 atoms, 384 k-points, spin-polarised, 5 steps): 19 s on 4 vCPUs (AMD EPYC).", "r²SCAN relaxation, 2 runs (4 atoms, 1,960 k-points, 6 steps): 17 s and 18 s (spin-polarised) on 16 vCPUs.", "r²SCAN single point with band energies (4 atoms, 1,960 k-points, bands at 175 k-points, spin-polarised): 10 s on 16 vCPUs (AMD EPYC).", "Together these used 22 vCPU-minutes."]}}